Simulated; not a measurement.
{"reaction": "Si(tBu)(NMe2)3 → Si(NMe2)3 + tBu", "what": "Loss of tBu from (tert-butyl)tris(dimethylamino)silane as a radical, in the gas", "ligands": {"tBu": "tert-butyl", "NMe2": "dimethylamido"}, "about": "Each species is calculated as one uncharged molecule in vacuum, in its lowest form found, whatever its form in a real solid, liquid or vapour. Molecules are chosen to fill series, and some have never been made.", "series": ["Loss of tBu from M(tBu)(NMe2)3 as a radical, in the gas", "Loss of X from Si(NMe2)3X as a radical, in the gas", "Loss of tBu from Si(tBu)Z3 as a radical, in the gas"], "method": {"program": "The DFT code, in Gaussian basis sets, with all electrons and scalar relativity (X2C).", "structures": "Shapes, conformers and spins were searched with the learned potential OrbMol-v2. The lowest few of each spin were then relaxed in PBE0-D3(BJ), which also gave the harmonic vibrations. That used x2c-TZVPPall on C and H, and the energies' basis on other atoms.", "energies": "Single points on those structures, each with a search for lower electronic states, in x2c-TZVPPall (quadruple zeta from K on) with added diffuse functions, and with no counterpoise correction. Open shells are unrestricted, and so is a singlet where that lowers it. Each species has the spin that is lowest in ωB97M-V, which is the main method. ωB97M(2) is a double hybrid.", "CCSD(T)": "On restricted Hartree–Fock orbitals, in x2c-TZVPPall, plus MP2's change on going to x2c-QZVPPall with added diffuse functions. Hf to Hg instead have cc-pwCVTZ-PP and cc-pwCVQZ-PP, with core potentials. The valence is correlated, with any shells just under it, and the rest is frozen. It isn't extrapolated to a complete basis.", "thermal_terms": "An ideal gas at 1 bar, of rigid rotors with PBE0-D3(BJ)'s unscaled harmonic vibrations. The entropy of modes under about 100 cm⁻¹ is damped by Grimme's formula. Only one conformer counts, so entropies and free energies of floppy molecules are rough. All the methods share these terms, and the spin–orbit shift.", "charges_and_bond_orders": "Intrinsic charges and spin populations come from the DFT code's own form of intrinsic atomic orbitals, and bond orders are Wiberg–Mayer indices in similar orbitals.", "spin_orbit_coupling": "Only degenerate radicals' first-order lowering is counted, from their PBE0 orbitals, or for a free atom from the DFT code's built-in PBE atom."}, "check_against_measurements": "On 36 measured main-group bond enthalpies (nearly all to H, halogens or alkyls, and none of them to Ga or In), ωB97M-V is off by a mean of 10 kJ/mol (3.1%), and passes the marks that were set beforehand. Its changes between like molecules are 18% off, and 40 of the 40 clear ones have the right sign. The other methods' mean errors are PBE0-D3(BJ) 4.7% on 39, r²SCAN-D4 5.4% on 39, ωB97M(2) 3.3%, CCSD(T) 3.3% on 38. Cases that the two ωB97M functionals were probably fitted to don't count for those.", "check_of_the_search": "Of 139 random reactions that were searched again, with 2.5 times the effort and other random starts, 0 of 263 species and 2 of 32 saddles came out over 4 kJ/mol lower. The largest fall in a barrier was 41 kJ/mol (13%). The reaction enthalpies moved by a mean of 0.1 kJ/mol (0.04%). That leaves out 1 whose repeat hadn't ended.", "products_less_reactants": {"enthalpy_at_298_K_kJ_per_mol": {"ωB97M-V": 342.1, "PBE0-D3(BJ)": 305.9, "r²SCAN-D4": 285.0, "ωB97M(2)": 340.5, "CCSD(T)": 337.3}, "agreement": "The 5 values agree on its sign. They span 57 kJ/mol, or 17% of ωB97M-V's.", "its_parts_kJ_per_mol": {"ωB97M-V electronic energy": 355.4, "spin–orbit shift": 0.0, "PBE0-D3(BJ) zero-point energy": -18.4, "heating to 298 K": 5.1}, "PBE0-D3(BJ)_entropy_at_298_K_J_per_mol_K": 229, "ωB97M-V_Gibbs_energy_at_1_bar_kJ_per_mol": {"298 K": 274, "500 K": 229, "700 K": 185}, "D3(BJ)_dispersion's_part_of_PBE0's_value_kJ_per_mol": 35.9}, "the_broken_bond_in_PBE0-D3(BJ)": {"ligand": "tBu", "distances_Å": {"Si–C": 1.918}, "bond_order": 0.77, "relaxed_force_constant_N_per_m": 239, "ligand's_intrinsic_charge_e": -0.29, "ligand's_Bader_charge_e": -0.7, "electronic_energy_to_part_the_unrelaxed_fragments_kJ_per_mol": 374, "their_relaxation_afterwards_kJ_per_mol": {"the rest": -7, "the ligand": -48}}, "ceilings_on_the_rate": {"method": "A rough ceiling, as no path was searched: the equilibrium constant, times the rate at which the two products would rejoin if every collision of hard spheres 5 Å across did so, and at most kT/h. A barrier to rejoining, a change of spin or the need to line up makes the real rate lower, perhaps by powers of ten. It's the forward rate alone, in the high-pressure limit, so a small molecule at a reactor's pressure can be far slower, and a surface far faster. The rates aren't checked against measurements, and an error of 10 kJ/mol changes one 8-fold at 300 °C. The methods share their entropies, whose error can be tenfold too, and isn't in the spread.", "200 °C": {"log10_of_the_rate_per_s": {"ωB97M-V": -16.2, "PBE0-D3(BJ)": -12.2, "r²SCAN-D4": -9.8, "ωB97M(2)": -16.0, "CCSD(T)": -15.6}, "spread_across_methods_in_powers_of_ten": 6.3, "in_ωB97M-V": {"set_by": "the products' parting", "ΔH_kJ_per_mol": 341, "log10_of_the_prefactor_of_exp(−ΔH/RT)_per_s": 21.5}}, "300 °C": {"log10_of_the_rate_per_s": {"ωB97M-V": -9.7, "PBE0-D3(BJ)": -6.4, "r²SCAN-D4": -4.5, "ωB97M(2)": -9.5, "CCSD(T)": -9.2}, "spread_across_methods_in_powers_of_ten": 5.2, "in_ωB97M-V": {"set_by": "the products' parting", "ΔH_kJ_per_mol": 340, "log10_of_the_prefactor_of_exp(−ΔH/RT)_per_s": 21.3}}, "400 °C": {"log10_of_the_rate_per_s": {"ωB97M-V": -5.1, "PBE0-D3(BJ)": -2.3, "r²SCAN-D4": -0.7, "ωB97M(2)": -5.0, "CCSD(T)": -4.8}, "spread_across_methods_in_powers_of_ten": 4.4, "in_ωB97M-V": {"set_by": "the products' parting", "ΔH_kJ_per_mol": 339, "log10_of_the_prefactor_of_exp(−ΔH/RT)_per_s": 21.2}}}, "species": [{"species": "Si(tBu)(NMe2)3", "name": "(tert-butyl)tris(dimethylamino)silane", "formula": "C10H27N3Si", "spin": "singlet", "starts_relaxed": {"by the learned potential": 32, "by DFT, until clearly higher": 2}, "in_PBE0-D3(BJ)": {"bonds_to_the_centre": [{"ligand": "tBu", "count": 1, "distances_Å": {"Si–C": 1.918}, "bond_order": 0.77, "relaxed_force_constant_N_per_m": 239, "ligand's_intrinsic_charge_e": -0.29}, {"ligand": "NMe2", "count": 3, "distances_Å": {"Si–N": 1.727}, "bond_order": 0.83, "relaxed_force_constant_N_per_m": 396, "ligand's_intrinsic_charge_e": -0.36}], "angles_degrees": {"C–Si–N": [110, 111], "N–Si–N": [105, 110]}, "centre's_charge_e": {"intrinsic": 1.39, "Bader": 3.06}, "dipole_moment_D": 0.39, "highest_filled_level_eV": -6.0, "orbital_gap_eV": 5.74, "zero_point_energy_kJ_per_mol": 974.6, "entropy_at_298_K_J_per_mol_K": 594, "strongest_harmonic_infrared_bands_[cm⁻¹,km/mol]": [[1019, 357], [1326, 206], [2967, 344], [2973, 264], [3009, 326]], "atoms_Å": "Si 0.000 0.000 0.000; C -2.213 1.073 1.374; C -1.787 -0.215 0.663; C -2.826 -0.541 -0.410; C -1.793 -1.335 1.711; H -2.257 1.925 0.696; H -3.211 0.939 1.809; H -1.536 1.334 2.190; H -2.590 -1.452 -0.961; H -3.808 -0.683 0.059; H -2.935 0.260 -1.142; H -2.794 -1.429 2.146; H -1.095 -1.128 2.525; H -1.529 -2.310 1.297; C -0.124 -2.495 -1.324; N 0.301 -1.121 -1.278; C 1.339 -0.847 -2.242; H -0.556 -2.741 -2.303; H -0.876 -2.705 -0.568; H 0.712 -3.192 -1.157; H 1.606 0.210 -2.226; H 1.002 -1.095 -3.256; H 2.252 -1.430 -2.049; C 1.863 -1.462 1.460; N 1.160 -0.222 1.265; C 1.233 0.649 2.408; H 1.828 -2.067 0.555; H 1.444 -2.059 2.285; H 2.919 -1.277 1.699; H 0.753 0.218 3.301; H 0.750 1.603 2.197; H 2.278 0.857 2.675; C -0.643 2.246 -1.482; N 0.262 1.608 -0.562; C 1.518 2.305 -0.462; H -1.571 1.683 -1.575; H -0.208 2.329 -2.489; H -0.900 3.262 -1.153; H 1.383 3.308 -0.035; H 2.212 1.753 0.168; H 1.989 2.437 -1.448"}}, {"species": "Si(NMe2)3", "name": "tris(dimethylamido)silicon", "formula": "C6H18N3Si", "spin": "doublet", "⟨S²⟩_in_ωB97M-V": 0.752, "starts_relaxed": {"by the learned potential": 32, "by DFT, until clearly higher": 1}, "in_PBE0-D3(BJ)": {"bonds_to_the_centre": [{"ligand": "NMe2", "count": 3, "distances_Å": {"Si–N": 1.728}, "bond_order": 0.89, "relaxed_force_constant_N_per_m": 370, "ligand's_intrinsic_charge_e": -0.33}], "angles_degrees": {"N–Si–N": [108, 110]}, "centre's_charge_e": {"intrinsic": 1.02, "Bader": 2.32}, "centre's_intrinsic_spin_population": 0.68, "dipole_moment_D": 0.96, "highest_filled_level_eV": -4.45, "orbital_gap_eV": 3.3, "zero_point_energy_kJ_per_mol": 650.1, "entropy_at_298_K_J_per_mol_K": 510, "strongest_harmonic_infrared_bands_[cm⁻¹,km/mol]": [[1016, 439], [1243, 182], [1325, 171], [2982, 630], [3016, 274]], "atoms_Å": "Si 0.000 0.000 0.000; C -2.294 -1.256 -1.024; N -1.234 -1.208 -0.052; C -1.082 -2.426 0.703; H -3.261 -1.434 -0.537; H -2.355 -0.309 -1.560; H -2.146 -2.060 -1.758; H -0.238 -2.343 1.391; H -0.901 -3.293 0.054; H -1.980 -2.638 1.297; C 0.064 0.941 -2.590; N -0.280 1.191 -1.214; C -0.769 2.521 -0.964; H -0.813 1.019 -3.247; H 0.477 -0.064 -2.700; H 0.816 1.653 -2.955; H -0.973 2.652 0.098; H -1.700 2.715 -1.516; H -0.042 3.284 -1.272; C 1.098 1.516 2.009; N -0.021 0.727 1.562; C -1.047 0.552 2.556; H 1.855 1.578 1.225; H 1.572 1.080 2.899; H 0.791 2.539 2.265; H -0.662 0.051 3.454; H -1.862 -0.047 2.151; H -1.459 1.520 2.874"}}, {"species": "tBu", "name": "tert-butyl radical", "formula": "C4H9", "smiles": "C[C](C)C", "spin": "doublet", "⟨S²⟩_in_ωB97M-V": 0.754}], "run_times": ["search over shapes, conformers and spins, with the learned potential OrbMol-v2, 3 runs (13 to 41 atoms): 9 to 321 s each on 4 vCPUs (AMD EPYC).", "PBE0-D3(BJ) relaxations and vibrations, in the DFT code, 2 runs (28 to 41 atoms): 95 to 268 s each on 16 vCPUs (AMD EPYC).", "single points in four functionals, with PBE0's charges and bond orders, in the DFT code, 2 runs (28 to 41 atoms): 55 to 219 s each on 16 vCPUs (AMD EPYC).", "PBE0-D3(BJ) relaxations and vibrations, in the DFT code (13 atoms): 42 s on 4 vCPUs (AMD EPYC).", "single points in four functionals, with PBE0's charges and bond orders, in the DFT code (13 atoms): 39 s on 4 vCPUs (AMD EPYC).", "CCSD(T) in a triple-zeta basis, and MP2 in a quadruple-zeta one, in the DFT code, 2 runs (28 to 41 atoms): 60 to 93 s each on one H200.", "CCSD(T) in a triple-zeta basis, and MP2 in a quadruple-zeta one, in the DFT code (13 atoms): 83 s on 8 vCPUs (AMD EPYC).", "PBE0-D3(BJ) single points of the two unrelaxed fragments, in the DFT code (28 atoms): 8 s on 16 vCPUs (AMD EPYC)."]}